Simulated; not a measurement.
{"material": "amorphous Sn₄₄Al₃₅In₂₁ oxide", "nominal_atomic_percent": {"Al": 12.87, "In": 7.72, "O": 63.24, "Sn": 16.18}, "how_its_cells_were_made": "The learned potential PET-MAD-S 1.6 cooled 6 melts of about 99 atoms (starting temperature 3500 to 4100 K) at 76 to 91 K/ps, with its pressure corrected to DFT's, to 45% of their starting temperature, and then to 300 K in a few ps. VASP, in r²SCAN+rVV10 without spin, then relaxed each glass's atoms and volume at 0 K. Springs kept the hot anions from pairing. So fast a quench leaves more disorder than a real glass has, and the composition may really crystallise or unmix.", "cell": "Number 5 of 6. One cell's values scatter about the glass's.", "atoms_in_the_cell": {"Al": 14, "In": 8, "O": 65, "Sn": 16}, "structure": {"method": "A learned potential's quench, last relaxed in r²SCAN+rVV10 by our DFT code.", "cubic_cell_side_angstrom": 10.696, "positions_angstrom": {"Al": [[0.82, 0.05, 8.41], [8.5, 4.93, 9.98], [3.62, 2.02, 1.63], [6.09, 6.93, 10.2], [5.93, 10.66, 7.33], [3.8, 8.99, 7.79], [3.03, 1.54, 6.19], [7.95, 3.15, 3.93], [9.62, 3.51, 1.72], [1.31, 5.31, 8.0], [5.17, 2.81, 7.88], [2.33, 4.46, 2.23], [10.44, 7.69, 7.27], [7.05, 7.82, 7.73]], "In": [[5.0, 0.77, 4.2], [7.37, 5.02, 6.65], [2.64, 9.57, 2.73], [2.01, 8.08, 9.87], [6.93, 8.83, 2.28], [10.57, 0.66, 0.48], [10.18, 8.92, 2.84], [4.17, 5.62, 8.12]], "O": [[7.15, 8.32, 9.57], [2.33, 9.74, 8.64], [3.23, 3.6, 0.73], [7.28, 7.04, 6.05], [2.28, 2.64, 2.69], [9.45, 4.11, 3.47], [6.17, 6.36, 8.42], [0.05, 9.41, 7.13], [2.41, 0.5, 4.58], [1.21, 8.62, 4.08], [2.81, 8.62, 6.23], [9.38, 4.74, 6.07], [1.5, 0.84, 6.91], [2.5, 5.61, 6.73], [0.54, 4.37, 1.55], [9.52, 6.31, 10.45], [0.47, 3.81, 7.97], [10.38, 0.21, 4.69], [6.13, 7.01, 3.13], [9.56, 1.47, 7.92], [0.3, 6.92, 5.78], [9.29, 3.53, 10.64], [8.75, 8.9, 1.23], [3.72, 1.29, 10.66], [10.05, 6.77, 2.91], [7.47, 10.19, 6.6], [4.67, 5.91, 0.24], [2.33, 6.22, 1.49], [10.15, 1.89, 2.17], [6.23, 10.53, 1.14], [2.41, 4.84, 9.27], [4.47, 6.28, 5.39], [6.77, 4.26, 4.61], [3.58, 7.86, 3.55], [0.46, 8.13, 0.58], [8.63, 2.22, 5.36], [3.77, 7.55, 8.86], [0.81, 2.89, 5.12], [5.36, 4.19, 6.77], [10.39, 9.92, 9.62], [3.96, 0.44, 2.43], [7.07, 1.3, 3.66], [1.67, 5.38, 3.96], [5.3, 2.67, 1.94], [5.48, 8.14, 0.8], [6.47, 1.63, 7.92], [8.41, 9.3, 3.84], [3.45, 2.37, 7.73], [8.52, 0.9, 0.06], [4.98, 10.11, 8.79], [8.88, 7.64, 8.03], [6.6, 2.55, 10.41], [4.54, 0.43, 6.28], [0.84, 10.52, 2.19], [7.85, 3.21, 2.12], [4.02, 2.57, 4.96], [1.13, 1.46, 9.68], [5.77, 9.54, 4.03], [4.77, 3.83, 9.24], [3.09, 9.06, 0.74], [7.04, 5.44, 0.13], [0.76, 6.92, 8.5], [4.07, 4.91, 2.91], [8.06, 4.12, 8.43], [5.48, 8.65, 6.94]], "Sn": [[5.43, 4.07, 0.42], [0.31, 6.28, 1.2], [5.74, 7.82, 4.99], [10.18, 2.86, 6.6], [7.06, 1.57, 1.42], [4.6, 10.15, 0.05], [0.85, 1.59, 3.6], [9.16, 8.35, 10.04], [4.32, 6.81, 2.01], [2.42, 6.91, 5.13], [1.26, 9.9, 5.67], [8.18, 2.17, 9.18], [2.62, 2.85, 9.56], [10.41, 5.47, 4.47], [8.35, 0.21, 5.02], [4.8, 4.37, 4.73]]}}, "density": {"method": "The volume that VASP's r²SCAN+rVV10 gave after the learned potential's quench.", "known_error": "It was 4% from the measured density (root mean square) in 45 oxide glasses and dense films.", "g_per_cm3": 5.75}, "thermal_conductivity": {"method": "Calculated by the harmonic theory of Allen and Feldman, in r²SCAN+rVV10 without spin, by our plane-wave PAW DFT code. That relaxed the cell's atoms again at its volume, to 0.003 eV/Å, and found its force constants by perturbation theory, at 500 eV and Γ. They were interpolated to 4×4×4 wavevectors, with the long-ranged forces of the Born charges. A mode's diffusivity sums its couplings to the others by the heat flux, and we gave that sum's delta function a Gaussian's standard deviation of 1.2 meV, which is four spacings of the lower half of the modes. The modes have Bose–Einstein statistics, and the structure is frozen at every temperature. Anharmonicity, the long free paths of sound waves, any electrons' heat and a film's interfaces are left out.", "known_error": "It usually reads low, and it failed its check on films. For about 55 bulk oxide glasses at room temperature, it gave a median 0.8 of the measured value, and 0.65 to 1.1 for eight in ten. About a quarter of those were measured as diffusivities, which we multiplied by our own heat capacities. For 19 oxide and nitride films the median was 0.8 too, but that range was 0.5 to 1.6, and it predicted the changes between one laboratory's films no better than assuming none. In–Zn and In–Ga–Zn oxides read 0.45 to 0.75, and no oxide of Hf or Zr could be checked. Other temperatures are nearly unchecked, and the cold values can be much lower still, as Si₃N₄'s was at 100 K.", "cautions": ["Some of these results are doubtful; see the notes after them."], "at_300_k_w_per_m_k": 0.851, "along_x_y_and_z_at_300_k_w_per_m_k": [0.864, 0.805, 0.884], "by_temperature_w_per_m_k": {"100 K": 0.417, "150 K": 0.577, "200 K": 0.699, "250 K": 0.787, "300 K": 0.851, "400 K": 0.932, "500 K": 0.977, "600 K": 1.0}, "notes_on_the_results": {"cautions": ["In this cell, some interpolated modes away from Γ are imaginary, and are left out."]}}, "dielectric_response": {"method": "Perturbation theory in r²SCAN+rVV10 by our DFT code, on a shifted 2×2×2 mesh, with the ions' part from the harmonic modes at Γ. One soft mode can dominate that part in a cell.", "known_error": "These weren't themselves checked against measurements. In 356 oxide cells both constants were a median 2% above those of a method in VASP, whose static constant erred by about 25% against measured oxides. That one was 1.6 to 1.8 times too high for five of nine films with much La or Zr, and only 0.4 to 0.6 of the four highest measured constants, those of Nb₂O₅, SrTa₂O₆, LaLuO₃ and a bismuth borate.", "electronic_dielectric_constant": 3.86, "static_dielectric_constant": 13.9, "mean_born_charges_e": {"Al": 2.94, "In": 3.29, "O": -2.02, "Sn": 4.0}}, "run_times": ["r²SCAN+rVV10 relaxation, perturbation theory with a field and Allen–Feldman sums in our DFT code (103 atoms): 623 s on 16 vCPUs (AMD EPYC)."]}